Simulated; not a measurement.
{"formula": "YBO2Se", "space_group": "Cmc2_1", "property": "Pockels effect", "method": {"name": "r²SCAN perturbation theory for χ⁽²⁾, the Raman tensors, the Born charges and the vibrations at Γ, in a clamped cell at 0 K and at low optical frequency", "program": "The DFT code, with our own scripts for combining those by Veithen, Gonze and Ghosez's formula", "known_error": "In our tests on ten bulk crystals with gaps over 1.5 eV in r²SCAN, a main entry was typically 16% from the measured one and 0.6 to 1.3 times it, but three or four times off against films of AlN and GaN, and other entries were rougher."}, "notes": ["r is in Voigt's notation, with x, y and z along a, b and c. Symmetry gives the entries that aren't listed, and all change sign in the inverted crystal.", "Each largest value is over all polarisations of the light and directions of the field. The field's sense, which isn't given, is the one that makes r positive, and its parts' signs follow that.", "A field E changes the refractive index n by −n³rE/2.", "A direction in square brackets is a lattice vector's.", "The remaining notes are on the crystal's structure and ground state.", "The gap in r²SCAN is typically 20 to 30% too narrow, by our tests."], "values": {"largest_r_pm_per_V": 0.72, "largest_n3r_pm_per_V": 6.68, "largest_n3r_over_the_permittivity_along_the_field_pm_per_V": 0.6, "of_the_largest_r": {"light_polarised": "along [101]", "field": "at θ = 67° from z and φ = 0° from x", "electrons_part_pm_per_V": 0.21, "ions_part_pm_per_V": 0.51, "clamped_permittivity_along_the_field": 11.3, "vibrations_that_give_most": [{"frequency_cm-1": 189, "part_pm_per_V": 0.39, "kinetic_energy": "56% on Se and 44% on Y"}, {"frequency_cm-1": 80, "part_pm_per_V": 0.09, "kinetic_energy": "66% on O and 21% on B"}]}, "of_the_largest_n3r": {"light_polarised": "at θ = 60° from z and φ = 0° from x", "field": "at θ = 59° from z and φ = 0° from x", "refractive_index": 2.113, "r_pm_per_V": 0.71, "electrons_part_pm_per_V": 0.21, "ions_part_pm_per_V": 0.5, "vibrations_that_give_most": [{"frequency_cm-1": 189, "part_pm_per_V": 0.33, "kinetic_energy": "56% on Se and 44% on Y"}, {"frequency_cm-1": 188, "part_pm_per_V": 0.13, "kinetic_energy": "90% on Y"}]}, "of_the_largest_n3r_over_the_permittivity": {"light_polarised": "at θ = 64° from z and φ = 0° from x", "field": "at θ = 48° from z and φ = 0° from x", "refractive_index": 2.127, "r_pm_per_V": 0.69, "electrons_part_pm_per_V": 0.2, "ions_part_pm_per_V": 0.49, "clamped_permittivity_along_the_field": 11.0, "vibrations_that_give_most": [{"frequency_cm-1": 189, "part_pm_per_V": 0.26, "kinetic_energy": "56% on Se and 44% on Y"}, {"frequency_cm-1": 188, "part_pm_per_V": 0.19, "kinetic_energy": "90% on Y"}]}, "r_pm_per_V": {"r51": -0.7, "r13": -0.58, "r42": -0.44, "r33": 0.27, "r23": -0.06}, "electrons_parts_pm_per_V": {"r51": -0.22, "r13": -0.18, "r42": -0.26, "r33": 0.24, "r23": -0.31}, "ions_parts_pm_per_V": {"r51": -0.47, "r13": -0.4, "r42": -0.17, "r33": 0.04, "r23": 0.25}, "refractive_indices_for_light_polarised": {"along a": 2.174, "along b": 1.799, "along c": 1.959}}, "structure": {"cell": {"a": 5.635, "b": 16.49, "c": 4.18}, "sites": [["Y", "4a", 0, 0.1805, 0], ["B", "4a", 0, 0.0403, 0.4118], ["O", "4a", 0, 0.0315, 0.0808], ["O", "4a", 0, 0.116, 0.5155], ["Se", "4a", 0, 0.31, 0.5076]], "relaxed_in": "r²SCAN", "starting_structure": "a calculated one from the Open Quantum Materials Database"}, "ground_state": {"method": "r²SCAN", "program": "dft", "energy_above_hull_meV_per_atom": 0, "magnetic_order": "none"}, "notes_on_the_results": {"notes": ["The electrons' response keeps r²SCAN's own gap, which is about 2.8 eV on its k-mesh, though a mesh can miss the band edges. The cell is clamped, as above its acoustic resonances, so the part that a piezoelectric strain adds is left out."]}, "run_times": {"this_property": ["r²SCAN DFPT Raman tensors and χ⁽²⁾ with their ground state (10 atoms, 36 k-points, 252-point k-mesh for the density and further k-points of its own for the field's response): 1.7 min on 16 vCPUs (AMD EPYC).", "r²SCAN DFPT Γ-point phonons, permittivity and Born charges with their ground state (10 atoms, 48 k-points, further k-points of its own for the field's response): 30 s on 16 vCPUs (AMD EPYC).", "Together these used 36 vCPU-minutes."]}}